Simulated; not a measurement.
{"formula": "Li2Fe(PO4)2", "space_group": "P-1", "property": "effective masses", "method": {"name": "r²SCAN+U without spin–orbit coupling or phonons, as the bare bands' conductivity masses, averaged over each edge's carriers at 300 K", "program": "The DFT code and BoltzTraP2 26.3.1"}, "notes": ["A carrier's mass is the harmonic mean over directions.", "The distance to the next band is the least at one k-point, among the states within 0.1 eV of the edge.", "The moments are held in their order, which a real crystal may have lost at 300 K. Another order, even of nearly the same energy, can halve or double a heavy mass.", "Values are capped at 50 mₑ. A heavier mass is only rough, and the interpolation's noise can make it far too light.", "These masses can depend strongly on the U, and with the same U two codes differed by a quarter in one of our tests. Real carriers in such a crystal may hop as small polarons, which are left out.", "The remaining notes are on the crystal's structure and ground state.", "In our tests on oxides, the gap in r²SCAN with a U missed measured ones by 0.5 eV on average, and was about as often too wide as too narrow.", "r²SCAN+U can choose the wrong magnetic order, or give one to a crystal that really has none."], "caution": "Some of these results are doubtful; see the notes after them.", "values": {"electron_mass_mₑ": 12, "electron_masses_by_direction_mₑ": {"at 27° from [1−11]": 4.3, "at 6° from [111]": "over 50", "at 28° from [10−1]": "over 50"}, "electron_density_of_states_mass_mₑ": 17, "effective_density_of_conduction_states_at_300_K_per_cm3": 1.7e+21, "distance_to_the_next_conduction_band_of_its_spin_eV": 1.34, "hole_mass_mₑ": 3.7, "hole_masses_by_direction_mₑ": {"at 27° from [1−11]": 1.3, "at 24° from [1−1−1]": 30, "at 11° from [111]": "over 50"}, "hole_density_of_states_mass_mₑ": 11, "effective_density_of_valence_states_at_300_K_per_cm3": 9.2e+20, "distance_to_the_next_valence_band_of_its_spin_eV": 0.04}, "structure": {"cell": {"a": 4.89, "b": 4.875, "c": 6.939, "alpha": 83.46, "beta": 89.16, "gamma": 60.64}, "sites": [["Li", "2i", 0.3061, 0.3878, 0.7152], ["Fe", "1a", 0, 0, 0], ["P", "2i", 0.3526, 0.2808, 0.2401], ["O", "2i", 0.0676, 0.6045, 0.167], ["O", "2i", 0.3269, 0.009, 0.1662], ["O", "2i", 0.3292, 0.2597, 0.4633], ["O", "2i", 0.3374, 0.7325, 0.8187]], "relaxed_in": "r²SCAN+U (U = 2.5 eV on Fe)", "starting_structure": "a calculated one from the Alexandria database"}, "ground_state": {"method": "r²SCAN+U", "program": "dft", "energy_above_hull_meV_per_atom": 80, "magnetic_order": "antiferromagnetic"}, "notes_on_the_results": {"notes": ["Electrons: 4.30 mₑ at 27° from [1−11], 92 at 6° from [111] and 280 at 28° from [10−1], with a harmonic mean of 12.2. Their density-of-states mass, with all bands and valleys, is 16.7 mₑ. At the edge's own wavevector, the next band of its spin lies 1.43 eV higher. Among the states within 0.1 eV of the edge, that vertical distance falls to about 1.34 eV.", "Holes: 1.31 mₑ at 27° from [1−11], 29.5 at 24° from [1−1−1] and 140 at 11° from [111], with a harmonic mean of 3.74. Their density-of-states mass, with all bands and valleys, is 11.0 mₑ. At the edge's own wavevector, the next band of its spin lies 0.17 eV lower. Among the states within 0.1 eV of the edge, that vertical distance falls to about 0.04 eV.", "The gap of these bands, 1.47 eV, is well under HSE06's, 2.52, but HSE06 can overstate the gaps of such compounds, so either may be the nearer.", "The magnetic cell is twice as large as the crystal's primitive cell. That folds the bands, so the next band can be the same one, brought from another wavevector."], "on_the_method": {"known_error": "We have no test on magnets or on bands as narrow as its electrons' and holes', whose masses depend strongly on the functional and the U, and whose real carriers often hop as small polarons."}}, "run_times": {"this_property": ["r²SCAN+U single point with band energies, 6 runs (26 atoms, 144 k-points, spin-polarised): from 13 s (bands at 1 k-point) to 92 s (bands at 308 k-points) on 16 vCPUs, summing to 5.3 min.", "BoltzTraP2, band interpolation and Boltzmann transport (26 atoms, 16 bands, 640 irreducible k-points): 10 s on 4 vCPUs (Intel Xeon).", "Together these used 85 vCPU-minutes."]}}